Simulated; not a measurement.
{"formula": "Ni7SiAs2P2", "space_group": "I4/mmm", "property": "orbital make-up of the electronic states", "method": {"name": "r²SCAN, with Löwdin's projections of the states", "program": "our DFT code", "known_error": "In our tests on 61 crystals, our DFT code and VASP agreed within 0.05 eV on a centre and 1 point on a share nine times in ten, but another choice of orbitals often changes a share by 10 to 60% of itself, and typically moves a centre by 0.1 eV, or by 0.3 for an early metal's d and 0.7 for a metal's p."}, "notes": ["Our DFT code projects the states on free atoms' orbitals, made orthogonal by Löwdin's method, and our own script averages over energy, so counts and shares are approximate.", "A shell's centre is the mean energy of the middle 80% of its filled states, over all its element's atoms, and its marks are the means around their 10% and 90% points. Its count includes its share of the bonds, so a formally empty shell has one too.", "Energies are from the Fermi level, and states are counted down to −12 eV, or −17 for Si 3p, As 4s, As 4p and P 3p. A shell may have gaps between its marks, so its centre is a mean and needn't be a level. Weight in a distant band can pull a mark far out, and the centre too.", "Densities of states are of both spins, and are converged to about 5%, except beside narrow peaks and in dips. Those at the Fermi level are averaged over about 0.1 eV, so beside a steep edge they take in its tail.", "The rest of the states lies in shells that aren't named, such as most elements' outer s, or in no orbital, as between the atoms. Most metals' empty p shells aren't projected on, so their neighbours' counts and shares take in part of that weight."], "structure": {"cell": {"a": 3.442, "c": 26.825}, "sites": [["Ni", "2a", 0, 0, 0], ["Ni", "4e", 0, 0, 0.1976], ["Ni", "8g", 0, 0.5, 0.0659], ["Si", "2b", 0, 0, 0.5], ["As", "4e", 0, 0, 0.2863], ["P", "4e", 0, 0, 0.1162]], "relaxed_in": "r²SCAN", "starting_structure": "a calculated one from the Alexandria database"}, "values": {"filled_shells": {"Ni 3d": {"electrons_per_atom": 8.8, "centre_eV": -2.56, "lower_mark_eV": -4.7, "upper_mark_eV": -1.2}, "Si 3p": {"electrons_per_atom": 3.1, "centre_eV": -5.27, "lower_mark_eV": -7.5, "upper_mark_eV": -2.1}, "As 4s": {"electrons_per_atom": 1.8, "centre_eV": -11.16, "lower_mark_eV": -13.3, "upper_mark_eV": -5.7}, "As 4p": {"electrons_per_atom": 3.5, "centre_eV": -3.8, "lower_mark_eV": -7.0, "upper_mark_eV": -1.0}, "P 3p": {"electrons_per_atom": 3.7, "centre_eV": -4.37, "lower_mark_eV": -6.5, "upper_mark_eV": -1.3}}, "states_at_the_fermi_level_per_eV_per_atom": 0.35, "mean_states_per_eV_per_atom_in_ranges_from_the_fermi_level": {"−1.5 to 0 eV": 0.78, "−0.3 to 0 eV": 0.3, "0 to 0.3 eV": 0.41, "0 to 1.5 eV": 0.48}, "shares_at_the_fermi_level_percent": {"Ni 3d": 56, "As 4p": 19, "P 3p": 12, "Si 3p": 4, "As 4s": 3, "the rest": 7}, "states_at_the_fermi_level_per_eV_per_atom_of_its_element": {"Ni 3d": 0.33, "Si 3p": 0.18, "As 4s": 0.067, "As 4p": 0.39, "P 3p": 0.24}}, "ground_state": {"method": "r²SCAN", "program": "our DFT code", "energy_above_hull_meV_per_atom": 91, "magnetic_order": "none"}, "notes_on_the_results": {"notes": ["Within 1.5 eV of the Fermi level the density of states, per eV and atom and averaged over about 0.1 eV, is highest (1.95) at the lower end of that range. Within 1.5 eV of the Fermi level it is lowest (0.26) at −0.30 eV."]}, "run_times": {"this_property": ["Our DFT code, r²SCAN single point with density of states (12 atoms, 10×10×10 k-mesh, 19×19×19 k-mesh for the density of states): 1.9 min on 16 vCPUs (Intel Xeon)."]}}